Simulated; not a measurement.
{"formula": "TaFeRhGa", "space_group": "F-43m", "property": "Bader charges", "method": {"name": "r²SCAN, with Bader's analysis of the density", "program": "our DFT code", "known_error": "In our tests on over 100 crystals, our DFT code's and VASP's mean charges of an element differed by 0.01 e in the median, and by about 0.3 e at most, in perchlorates, where our DFT code's match a calculation with all the electrons."}, "notes": ["A Bader charge is not an oxidation state: in a salt it's usually smaller, and in an alloy it also counts how the atoms share the space.", "Our own script averages the atoms' charges, and gives any maximum of the density on a bond between two like atoms of a non-metal or metalloid to those atoms.", "Electrons between the atoms, as in an electride, count as an atom's unless the density has a maximum there.", "The values leave out spin–orbit coupling.", "The remaining notes are on the crystal's structure and ground state.", "r²SCAN puts the magnetic metals Cr, Fe and Co too low in energy beside many of their compounds, so one that has been made can seem unstable, most of all where that element is among its competing phases.", "r²SCAN can give a metal moments that are too large, or that the real one lacks, and can choose the wrong order."], "caution": "The crystal's structure or ground state is in some doubt; see the notes after the results.", "structure": {"cell": {"a": 6.087}, "sites": [["Ta", "4a", 0, 0, 0], ["Fe", "4c", 0.25, 0.25, 0.25], ["Rh", "4d", 0.75, 0.75, 0.75], ["Ga", "4b", 0.5, 0.5, 0.5]], "relaxed_in": "r²SCAN", "starting_structure": "a calculated one from the Open Quantum Materials Database"}, "values": {"mean_charges_e": {"Ta": 1.23, "Fe": -0.2, "Rh": -1.18, "Ga": 0.15}, "mean_basin_volumes_Å3": {"Ta": 13.4, "Fe": 12.6, "Rh": 17.6, "Ga": 12.7}}, "ground_state": {"method": "r²SCAN", "program": "our DFT code", "energy_above_hull_meV_per_atom": 37, "magnetic_order": "antiferromagnetic"}, "notes_on_the_results": {"notes": ["The remaining notes are on the crystal's structure and ground state.", "In its magnetic order, a distortion strains the crystal by up to 0.4%, which is averaged out in the structure that is given."]}, "run_times": {"this_property": ["Our DFT code, r²SCAN single point with Bader charges (8 atoms, 768 k-points, spin-polarised): 1.8 min on 4 vCPUs (AMD EPYC)."]}}